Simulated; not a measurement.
{"formula": "InTe", "space_group": "Pm-3m", "property": "phonon-limited electrical resistivity", "method": {"name": "An attempt at harmonic phonons and their coupling to the electrons by linear response in PBEsol, with spin–orbit coupling", "program": "dft", "known_error": "In our tests on 16 heavy metals it gave 0.6 to 1.3 times the measured resistivities, and typically 0.85 times."}, "notes": ["The second relaxation and the linear response have no dispersion forces.", "The second relaxation has no spin–orbit coupling.", "It's in PBEsol since we don't run r²SCAN's linear response with spin–orbit coupling."], "caution": "The crystal's structure or ground state is in some doubt; see the notes after the results.", "values": {"resistivity_300K_microohm_cm": null}, "structure": {"cell": {"a": 3.829}, "sites": [["In", "1a", 0, 0, 0], ["Te", "1b", 0.5, 0.5, 0.5]], "relaxed_in": "r²SCAN+rVV10", "starting_structure": "a calculated one from the Materials Project"}, "ground_state": {"method": "r²SCAN+rVV10", "program": "dft", "energy_above_hull_meV_per_atom": 322, "magnetic_order": "none"}, "notes_on_the_results": {"notes": ["No value is given. In PBEsol it has an imaginary harmonic phonon, of 8.0i meV at q = (0.33, 0.33, 0) in the reciprocal axes of the cell that is given. The crystal may distort, or be held by its atoms' own motion, or the functional may be wrong. In that phonon, Te has 99% of the atoms' mean square displacement. Of the mean square motion between Te and its nearest neighbours (In), 33% is along the bonds and the rest across them. For the linear response, the crystal was first relaxed again in PBEsol, where its volume is 3.0% smaller.", "The remaining notes are on the crystal's structure and ground state.", "The crystal lies 322 meV per atom above another structure of this formula, one built by analogy with a form of InSe, in space group R3m."]}, "run_times": {"this_property": ["PBEsol single point (2 atoms, 256 k-points): 4 s on 4 vCPUs (AMD EPYC).", "PBEsol relaxation, 2 runs (2 atoms): 9 s (1,458 k-points, 6 steps) and 10 s (4,000 k-points, 4 steps) on 4 vCPUs (AMD EPYC).", "PBEsol+SOC DFPT electron–phonon coupling with its ground state, Boltzmann resistivity and Eliashberg equations, stopped early after an imaginary phonon (2 atoms, 1,458 k-points, 54-point q-mesh): 74 s on 60 vCPUs (Intel Xeon).", "Together these used 76 vCPU-minutes."]}}